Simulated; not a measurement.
{"material": "amorphous Zr₅₁Ca₂₈Ti₁₆P₅", "nominal_atomic_percent": {"Ca": 28.0, "P": 5.0, "Ti": 16.0, "Zr": 51.0}, "how_its_cells_were_made": "The learned potential PET-MAD-S 1.6 cooled 6 melts of about 100 atoms (starting temperature 1900 to 2400 K) at 21 to 27 K/ps, with its pressure corrected to DFT's, to 45% of their starting temperature, and then to 300 K in a few ps. VASP, in r²SCAN at one k-point, without spin, then relaxed each glass's atoms and volume at 0 K. So fast a quench leaves more disorder than a real glass has, and the composition may really crystallise or unmix.", "caution": "Some of these results are doubtful; see the notes after them.", "cell": "Number 4 of 6. One cell's values scatter about the glass's.", "atoms_in_the_cell": {"Ca": 28, "P": 6, "Ti": 16, "Zr": 51}, "structure": {"method": "A learned potential's quench, relaxed in r²SCAN by VASP.", "cubic_cell_side_angstrom": 13.838, "positions_angstrom": {"Ca": [[7.67, 0.03, 6.0], [1.37, 6.0, 8.88], [2.29, 5.4, 12.28], [7.32, 7.21, 4.98], [13.52, 3.11, 13.66], [12.69, 7.16, 6.11], [4.91, 0.16, 7.9], [5.92, 3.61, 5.98], [4.73, 7.34, 7.71], [7.72, 10.31, 6.54], [3.92, 8.03, 3.0], [5.16, 4.51, 2.07], [2.04, 8.84, 5.84], [3.48, 2.07, 12.7], [4.96, 3.61, 9.6], [6.55, 1.84, 0.1], [1.84, 2.6, 2.47], [12.14, 3.7, 3.29], [8.14, 2.29, 3.3], [2.07, 1.56, 9.38], [9.73, 4.81, 5.76], [4.72, 0.41, 3.4], [0.96, 6.16, 2.01], [2.37, 1.35, 5.8], [13.26, 3.15, 10.42], [13.31, 3.37, 6.76], [2.53, 5.08, 5.28], [4.52, 11.26, 5.5]], "P": [[11.4, 1.99, 8.47], [8.12, 10.65, 11.33], [11.16, 9.68, 7.34], [5.44, 4.37, 12.59], [8.78, 1.02, 12.46], [0.9, 7.7, 11.13]], "Ti": [[10.59, 4.4, 12.09], [8.98, 9.0, 2.56], [11.64, 5.42, 0.58], [6.42, 12.46, 1.51], [12.42, 0.13, 10.45], [7.06, 12.8, 12.51], [4.5, 12.97, 13.72], [9.48, 10.52, 9.1], [12.22, 12.2, 12.77], [11.51, 0.9, 12.76], [10.8, 0.8, 2.91], [10.2, 1.96, 10.63], [5.61, 10.53, 11.55], [4.75, 13.13, 10.95], [2.15, 13.55, 1.44], [7.0, 12.04, 9.58]], "Zr": [[6.02, 6.42, 10.81], [11.27, 10.33, 1.2], [13.11, 13.76, 7.44], [0.0, 10.14, 11.63], [10.59, 9.55, 11.71], [12.42, 6.34, 11.61], [9.81, 12.7, 11.25], [6.53, 10.4, 3.11], [13.05, 0.05, 1.32], [12.38, 8.36, 9.38], [13.34, 10.74, 6.26], [9.85, 2.81, 0.35], [0.56, 11.11, 0.83], [9.63, 7.67, 7.91], [0.85, 13.73, 12.69], [7.42, 8.35, 12.58], [7.15, 8.89, 9.51], [7.86, 5.32, 13.54], [3.6, 8.37, 11.04], [7.79, 5.52, 8.61], [13.02, 8.31, 0.08], [7.36, 0.86, 10.15], [10.73, 1.37, 5.88], [2.14, 8.62, 13.61], [9.81, 13.62, 8.49], [9.76, 13.28, 0.63], [6.98, 7.38, 1.67], [9.01, 12.03, 3.29], [10.0, 7.58, 0.1], [2.77, 11.3, 12.22], [11.5, 7.39, 2.65], [12.07, 12.0, 3.59], [13.32, 0.7, 4.38], [8.36, 10.68, 0.24], [10.67, 12.14, 6.28], [1.35, 9.6, 9.01], [9.24, 5.45, 2.32], [4.85, 6.93, 13.55], [9.28, 6.85, 10.84], [1.18, 12.49, 9.93], [10.86, 4.88, 9.09], [5.18, 9.96, 0.38], [4.19, 10.72, 9.14], [3.55, 11.28, 2.08], [7.96, 3.66, 11.28], [1.94, 12.07, 7.21], [10.62, 9.58, 4.69], [8.63, 2.74, 8.27], [1.39, 12.15, 3.98], [12.21, 11.41, 9.24], [13.75, 9.38, 3.14]]}}, "density": {"method": "The volume that VASP's r²SCAN gave after the learned potential's quench.", "known_error": "Against 31 measured amorphous metals it was 3% high on average, and its root-mean-square error in a change was 9%.", "g_per_cm3": 4.22}, "resistivity": {"method": "Calculated by the Kubo–Greenwood formula, in r²SCAN without spin, by our plane-wave PAW DFT code, at 500 eV on a shifted 3×3×3 mesh. The formula's delta function is broadened to a half-width of 0.1 eV at 1/e of its height. The conductivity is averaged over the axes. The structure is VASP's relaxed one, with no thermal motion, so the temperature enters only by the Fermi function. Spin–orbit coupling, localisation beyond the cell, and a real sample's impurities, voids and surfaces are left out.", "known_error": "It narrowly missed our bar on 93 measured amorphous metals with under 40% of Mn, Fe and Co. It was about 10% low on average, and the root-mean-square error of the logarithm was 26% (32% among films), against 53% for one constant. By a split made afterwards, the 71 that are based on transition metals give 21% against 28%, with 83% of clearly different pairs in the right order, where our bar is 85%. All ten that measure over 300 µΩ cm came out at 0.4 to 0.7 of that. Only one of the 93 held nitrogen, and none was a boride or phosphide of an early transition metal.", "at_300_k_microohm_cm": 191.0, "at_other_broadenings_microohm_cm": {"0.05 eV": 196.0, "0.2 eV": 191.0, "0.4 eV": 189.0}, "notes_on_the_results": {"cautions": ["Among the checked alloys that were calculated at 100 to 200 µΩ cm, one constant did as well as this method (22%), so a small difference from another such alloy may not be real."]}}, "density_of_states": {"method": "Our sums over the same levels, in r²SCAN without spin, by our plane-wave PAW DFT code, each broadened by exp(−x²/s²) with s = 0.15 eV, and counting both spins.", "known_error": "It wasn't checked against measurements. A measured Sommerfeld coefficient is larger than the bare one, by the electrons' coupling to vibrations and spins.", "at_the_fermi_level_per_ev_and_atom": 1.1}, "notes_on_the_results": {"caution": ["Some or all of this alloy's cells have partly unmixed, into domains about as wide as a cell. So the values can depend on the cell's size, and needn't be a uniform glass's."]}, "run_times": ["r²SCAN ground state and Kubo–Greenwood sums in our DFT code (101 atoms): 546 s on 16 vCPUs (AMD EPYC)."]}